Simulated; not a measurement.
{"formula": "MgV2Rh3", "space_group": "P4/mmm", "property": "relaxed structure and formation energy", "method": {"name": "r²SCAN", "program": "dft", "known_error": "On magnetic metals in our tests, it missed measured formation enthalpies by 0.08 eV per atom and volumes by 2% on average. Its competing phases and elements may have used any of our builds. Put on one zero, their energies agreed within 0.13 meV per atom in nine of ten, but about one magnetic run in fifty ended in another state."}, "notes": ["A learned potential took the relaxation's first steps, and DFT finished it. No distortion of lower symmetry was looked for, except any that an order of spins or orbitals brings, so the crystal may be unstable against one.", "The hull is built from a list of measured and predicted phases of these elements, in the same method. Most of those were relaxed by a learned potential and then loosely by DFT, which in a few left the potential's cell as it was.", "In our tests the cohesive energies of 22 transition metals missed by 0.4 eV per atom on average, and a compound carries its elements' errors in proportion.", "The states at the Fermi level are averaged over about 0.1 eV.", "A label such as Rh1 counts that element's sites, in the structure's order.", "The formation energy is relative to hcp Mg, bcc V and fcc Rh.", "Our list of phases has no other structure of this formula, so none was compared.", "r²SCAN can give a metal moments that are too large, or that the real one lacks, and can choose the wrong order."], "structure": {"cell": {"a": 2.861, "c": 10.321}, "sites": [["Mg", "1a", 0, 0, 0], ["V", "2g", 0, 0, 0.3313], ["Rh", "1d", 0.5, 0.5, 0.5], ["Rh", "2h", 0.5, 0.5, 0.1804]], "relaxed_in": "r²SCAN", "before_relaxation": {"source": "a calculated one from the Alexandria database", "space_group": "P4/mmm", "cell": {"a": 2.864, "c": 10.486}, "sites": [["Mg", "1a", 0, 0, 0], ["V", "2g", 0, 0, 0.3316], ["Rh", "1d", 0.5, 0.5, 0.5], ["Rh", "2h", 0.5, 0.5, 0.18]]}}, "values": {"formation_energy_eV_per_atom": -0.46, "energy_above_hull_meV_per_atom": 38, "cohesive_energy_eV_per_atom": 5.02, "band_gap_eV": 0.0, "states_at_fermi_level_per_eV_per_atom": 0.66, "unenhanced_sommerfeld_coefficient_mJ_per_K2_per_mol_of_atoms": 1.57, "density_g_per_cm3": 8.55, "volume_Å3_per_atom": 14.08, "magnetic_order": "antiferromagnetic", "kind_of_order_is_decided_in_this_method": true, "net_moment_μB_per_formula_unit": 0.0, "dimensions_of_bonding": 3, "is_polar": false, "nearest_neighbours_Å": {"V–Rh": 2.55, "Mg–Rh": 2.75}, "neighbours": {"Mg": "8 Rh at 2.75 Å and 4 Mg at 2.86 Å [cuboctahedron]", "V": "8 Rh (4 at 2.55 and 4 at 2.67 Å) and 4 V at 2.86 Å [cuboctahedron]", "Rh1": "8 V at 2.67 Å and 4 Rh at 2.86 Å [cuboctahedron]", "Rh2": "4 V at 2.55 Å, 4 Mg at 2.75 Å and 4 Rh at 2.86 Å [cuboctahedron]"}, "shortest_distances_of_other_pairs_Å": {"Mg–V": 3.42}, "lowest_mixture_of_other_formulas": [{"formula": "VRh", "space_group": "Cmmm", "share_of_atoms": 0.5, "formation_energy_eV_per_atom": -0.442, "structure_is_from": "the Materials Project"}, {"formula": "Mg2VRh3", "space_group": "Cmmm", "share_of_atoms": 0.5, "formation_energy_eV_per_atom": -0.553, "structure_is_by_analogy": true}], "energy_above_that_mixture_meV_per_atom": 38}, "run_times": {"relaxation_and_ground_state": ["The learned potential PET-OMat, first guess at the structure, which DFT may not use (6 atoms): 9 s on 4 vCPUs (AMD EPYC).", "r²SCAN single point, 8 runs: from 7 s (6 atoms, 512 k-points, light settings) to 24 s (6 atoms, 1,152 k-points, spin-polarised) on 4 vCPUs (AMD EPYC), summing to 2.1 min.", "r²SCAN single point, 5 runs (12 atoms, spin-polarised): from 11 s (256 k-points, light settings) to 18 s (576 k-points) on 16 vCPUs (AMD EPYC), summing to 66 s.", "r²SCAN relaxation, 4 runs (spin-polarised): from 11 s (6 atoms, 1,014 k-points, 4 steps) to 23 s (12 atoms, 576 k-points, 5 steps) on 16 vCPUs (AMD EPYC), summing to 60 s.", "r²SCAN single point, 4 runs (12 atoms, 256 k-points, spin-polarised, light settings): 51 to 63 s each on 4 vCPUs (AMD EPYC), summing to 3.7 min.", "r²SCAN single point with band energies (12 atoms, 576 k-points, bands at 155 k-points, spin-polarised): 27 s on 16 vCPUs (AMD EPYC).", "Together these used 65 vCPU-minutes."]}}